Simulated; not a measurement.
{"title": "On fluorinated α-Al₂O₃(0001), with 10.2 F per nm², NbCl₅ hands one Cl to one Al atom, and leaves with one of the surface's halogen atoms", "sort": "barrier of a ligand exchange", "process": "A model of a step in thermal atomic layer etching. Materials and reagents are varied systematically, so this pair needn't be a known or workable etch.", "equation": "F* + NbCl₅ → Cl* + NbFCl₄", "notation": "A star marks what is bound to the surface. Each gas is the one written molecule, though some would condense or form dimers, as those of Al and Ga do strongly.", "surface": "fluorinated α-Al₂O₃(0001), with 10.2 F per nm². The reacting atom is one of the top Al atoms, chosen for its bonds to F. It starts with 2 O and 2 F as neighbours, of which 1 F is terminal. Only paths that hand the ligand to that atom were searched.", "series": [{"series": "On fluorides and fluorinated surfaces, NbCl₅ hands one Cl to a metal atom, and leaves with one of the surface's halogen atoms", "what_changes": "the surface", "here": "fluorinated α-Al₂O₃(0001), with 10.2 F per nm²"}, {"series": "On surfaces of Al₂O₃ that end in a halide, NbCl₅ hands one Cl to a metal atom, and leaves with one of the surface's halogen atoms", "what_changes": "the face or the site", "here": "fluorinated α-Al₂O₃(0001), with 10.2 F per nm²"}, {"series": "On fluorinated α-Al₂O₃(0001), with 10.2 F per nm², a reagent hands one Cl to one Al atom, and leaves with one of the surface's halogen atoms", "what_changes": "the reagent", "here": "NbCl₅"}], "method": {"slab": "The slab was cut from the bulk crystal, with 4 Al–O₃–Al layers, of which the lowest is held. Some of the top layer's O were each exchanged for two F, at places that were sought with the learned potential PET-MAD and ranked in r²SCAN+rVV10. Its back has the same ending, which is held too. For this record DFT relaxed all but the 42 held atoms of the slab's 154 (Al₅₆O₇₀F₂₈), in a periodic cell of 12.58 by 12.58 Å at 120° (1.37 nm²) that is 30 Å high.", "dft": "Plane-wave PAW DFT, with a cutoff of 570 eV (around which the plane waves fade out), the Γ point alone, Gaussian smearing of 0.02 eV and a dipole correction. Each gas is one molecule in a box, at the same cutoff. Structures were converged on r²SCAN+rVV10's own forces, to 0.03 eV/Å unless a doubt says otherwise, by our optimiser, in which a learned potential only chooses the next point. Each energy is then a single point with a search for lower electronic states, magnetic ones included. The values in HSE06-D3(BJ), rev-vdW-DF2, RPBE and ωB97M-V are such single points on r²SCAN+rVV10's structures, and not those methods' own minima or saddles. RPBE has no dispersion term, so can put a state that dispersion binds, as it does a large adsorbed molecule, far too high.", "search": "Paths were searched with the potential PET-MAD (PET-MAD-S 1.6, learned from r²SCAN without spin), with D3(BJ) added. From 75 choices of reacting atoms it relaxed 389 poses with the bonds half made, tried to climb from 67 of them to saddles, and drove the bonds from 30 other starts, and found 34 paths, repeats included. The choices were of these sorts: Nb goes to a terminal F of the same Al atom; Nb goes to a terminal F that isn't bonded to that Al atom; Nb goes to a bridging F of the same Al atom; Nb goes to a bridging F that isn't bonded to that Al atom. 5 of the lowest paths were then tried in the DFT run that was kept. The record gives one that runs downhill from the gas if there is one, and otherwise the lowest, preferring those without side reactions. A lower path, or another reaction altogether, may exist. Any barrier between the gas and the path's start wasn't searched for in DFT. Where a path's products lie above its saddle, it was ranked mostly by their energy in the potential.", "zero_point_terms": "They are harmonic, from the vibrations of 11 atoms at and around the reacting bonds, with all the others held.", "warnings": "The optimiser's points go through the program's interface for dynamics, which can warn of a trajectory's energy whenever the search jumps to an unrelated structure. A real change of electronic state at a given structure shows against its single point, and is then listed as a doubt."}, "known_errors": ["This sort missed our check against the temperatures at which chlorosilanes begin to exchange Cl for F on fluoride powders, which tests only an order. Over 14 cases, the path's highest point over the free reagent in r²SCAN+rVV10 put 16 of 22 like pairs (73%) in the measured order, where the mark was 75% and chance gives 50%. No other reagent or sort of surface was tested. Si(CH₃)₄, which doesn't react, lay above SiCl₄ on 5 of the 5 fluorides that have both values, where the mark was 5 of 6. No single step's measured barrier was found.", "A search with twice the effort and another seed led DFT to a highest saddle or a product over 0.1 eV lower in 8 of 28 repeated cases (by up to 1.19 eV), and to another sort of outcome in 3. On bare oxides alone, it found a lower one in 4 of 7. A finer k-mesh changed 14 cases' energies by 0.003 eV on average (0.4% of their mean size), and by at most 0.01.", "Molecules and crystals passed our check of the changes between like cases, against measured or tabulated enthalpies, which include the vibrations that these energies lack. r²SCAN+rVV10's mean errors, with their shares of the enthalpies' mean size, were 0.17 eV (5%) for 19 sublimations of halides, 0.10 eV (9%) for 13 gaseous dimers and adducts, 0.31 eV (33%) for 9 gas reactions that each exchange two to four F for Cl (half of it from InF₃ alone) and 0.33 eV (35%) for 4 reactions that form gaseous acetylacetonates. In the first two groups its values mostly lie above the enthalpies. On r²SCAN+rVV10's structures the four shares were 4, 8, 50 and 52% in HSE06-D3(BJ); 11, 10, 39 and 46% in rev-vdW-DF2; 43, 42, 41 and 53% in RPBE; 4, 5, 35 and 24% in ωB97M-V.", "Energies are electronic ones, extrapolated to no smearing, with no zero-point, thermal or entropy terms and no spin–orbit coupling. They hold for this slab and coverage, and the slab's size wasn't varied for this case.", "No deeper bound state was searched for in this case."], "reacting_bonds": {"site_and_mechanism": "Nb goes to a terminal F of the same Al atom", "bonds_to_form": ["Cl158–Al144", "Nb155–F153"], "bonds_to_break": ["Nb155–Cl158"], "bonds_free_to_break_or_stay": ["F153–Al144"]}, "outcome": "No saddle was found on this path, and the barrier is unknown. The path fell at first, and then rose to the product.", "values": [{"quantity": "barrier", "definition": "No saddle was found, in r²SCAN+rVV10. The other methods didn't test that.", "eV": null}, {"quantity": "adsorption energy", "definition": "The energy of the adsorbed complex less that of the reactants apart. It's negative where the gas binds. That state is a chemically bound adduct, with Nb155–F153 formed. Only places near the reacting sites were searched.", "eV": {"r²SCAN+rVV10": -1.36, "HSE06-D3(BJ)": -1.4, "rev-vdW-DF2": -1.08, "RPBE": 0.08, "ωB97M-V": -1.41}, "agreement": "The slab's 4 methods with dispersion agree on the sign, and span 0.33 eV, or 24% of r²SCAN+rVV10's value. RPBE, without dispersion, has the opposite sign to r²SCAN+rVV10.", "zero_point_term_to_add_eV": {"r²SCAN+rVV10": 0.03}}, {"quantity": "reaction energy", "definition": "The energy of the products apart less that of the reactants apart. It's negative where the step releases energy. The surface after was relaxed from this path's end, and may not be in its lowest form.", "eV": {"r²SCAN+rVV10": -0.04, "HSE06-D3(BJ)": -0.06, "rev-vdW-DF2": -0.01, "RPBE": -0.01, "ωB97M-V": -0.11}, "agreement": "The slab's 4 methods with dispersion agree on the sign, and span 0.10 eV.", "zero_point_term_to_add_eV": {"r²SCAN+rVV10": -0.01}}, {"quantity": "reaction energy before anything leaves", "definition": "The energy of the path's end less that of the reactants apart.", "eV": {"r²SCAN+rVV10": -1.36, "HSE06-D3(BJ)": -1.34, "rev-vdW-DF2": -0.97, "RPBE": 0.35, "ωB97M-V": -1.42}, "agreement": "The slab's 4 methods with dispersion agree on the sign, and span 0.45 eV, or 33% of r²SCAN+rVV10's value. RPBE, without dispersion, has the opposite sign to r²SCAN+rVV10.", "zero_point_term_to_add_eV": {"r²SCAN+rVV10": 0.03}}, {"quantity": "desorption energy of what leaves", "definition": "The energy of the products apart less that of the path's end. It includes the surface's relaxation afterwards, and no barrier to it was searched for.", "eV": {"r²SCAN+rVV10": 1.32, "HSE06-D3(BJ)": 1.28, "rev-vdW-DF2": 0.96, "RPBE": -0.36, "ωB97M-V": 1.31}, "agreement": "The slab's 4 methods with dispersion agree on the sign, and span 0.36 eV, or 27% of r²SCAN+rVV10's value. RPBE, without dispersion, has the opposite sign to r²SCAN+rVV10.", "zero_point_term_to_add_eV": {"r²SCAN+rVV10": -0.04}}], "notes": ["DFT also converged a saddle of a proposed path, at -1.23 eV from the reactants apart, which isn't on the path that is given."], "states": {"about": "All of these are r²SCAN+rVV10's, unless a key names another method. An atom's number is its place in the cell, and a bonded neighbour is any atom within about 1.3 times the sum of the covalent radii, which at a saddle can be a mere contact. Energies count from the surface before the step, with any arriving gas far away. A slab's gap and edges are those of the whole thin slab at its k-points, surface states and underside included, so they aren't the material's own. Where a molecule has no bound empty level, its LUMO is a state of its box. The dipole is the whole cell's, and is positive where its positive end is on top.", "in_order": [{"state": "the surface before the step", "is": "a minimum", "lengths_Å": {"F153–Al144": 1.63}, "bonded_neighbours_Å": {"Al144": "F153 1.63, F137 1.87, O130 1.75, O125 1.75", "F153": "Al144 1.63"}, "bader_charges_e": {"Al144": 2.6, "F153": -0.86}, "gap_eV": {"r²SCAN+rVV10": 6.53, "HSE06-D3(BJ)": 7.62}, "band_edges_from_the_vacuum_eV": {"r²SCAN+rVV10": {"highest_filled": -10.26, "lowest_empty": -3.73}, "HSE06-D3(BJ)": {"highest_filled": -11.18, "lowest_empty": -3.56}}, "dipole_e_Å": -0.01}, {"state": "the arriving gas", "is": "a molecule of NbCl₅", "lengths_Å": {"Nb155–Cl158": 2.27}, "bonded_neighbours_Å": {"Nb155": "Cl159 2.27, Cl158 2.27, Cl160 2.27, Cl157 2.32, Cl156 2.32", "Cl158": "Nb155 2.27"}, "bader_charges_e": {"Nb155": 2.41, "Cl158": -0.47}, "homo_lumo_gap_eV": {"r²SCAN+rVV10": 3.18, "HSE06-D3(BJ)": 4.05}}, {"state": "the adsorbed complex", "is": "a minimum off the path, the lowest that was found with the gas whole, which may lie at another site", "energy_eV": -1.36, "lengths_Å": {"Nb155–Cl158": 2.25, "Cl159–Al144": 2.22, "Nb155–F153": 2.12}, "bonded_neighbours_Å": {"Al144": "O125 1.76, O130 1.77, F153 1.80, F137 2.14, Cl159 2.22", "F153": "Al144 1.80, Nb155 2.12", "Nb155": "F153 2.12, Cl160 2.23, Cl158 2.25, Cl157 2.29, Cl156 2.31, Cl159 2.71", "Cl158": "Nb155 2.25", "Cl159": "Al144 2.22, Nb155 2.71"}, "bader_charges_e": {"Al144": 2.59, "F153": -0.83, "Nb155": 2.49, "Cl158": -0.43, "Cl159": -0.74, "sum over the atoms from the gas": 0.01}, "gap_eV": {"r²SCAN+rVV10": 3.24, "HSE06-D3(BJ)": 4.16}, "dipole_e_Å": 0.94, "other_bonds_since_the_reactants": "Al144–Cl159 formed"}, {"state": "the path's start", "is": "a minimum", "energy_eV": -1.32, "lengths_Å": {"Cl158–Al144": 3.77, "Nb155–F153": 2.18, "Nb155–Cl158": 2.3, "F153–Al144": 1.75}, "other_bonds_since_the_reactants": "Al144–Cl156 formed"}, {"state": "the path's end", "is": "a minimum", "energy_eV": -1.36, "lengths_Å": {"Cl158–Al144": 2.08, "Nb155–F153": 2.12, "Nb155–Cl158": 4.4, "F153–Al144": 4.03}, "bonded_neighbours_Å": {"Al144": "O130 1.74, O125 1.76, F137 1.86, Cl158 2.08", "F153": "Al141 1.82, Nb155 2.12", "Nb155": "F153 2.12, F149 2.25, Cl157 2.23, Cl160 2.25, Cl159 2.28, Cl156 2.31", "Cl158": "Al144 2.08"}, "bader_charges_e": {"Al144": 2.56, "F153": -0.83, "Nb155": 2.54, "Cl158": -0.81}, "gap_eV": {"r²SCAN+rVV10": 2.85, "HSE06-D3(BJ)": 3.76}, "dipole_e_Å": 1.12, "other_bonds_since_the_reactants": "Al141–F153 and F149–Nb155 formed, and F134–Al141 parted"}, {"state": "the surface after the step", "is": "a minimum", "lengths_Å": {"Cl158–Al144": 2.06}, "bonded_neighbours_Å": {"Al144": "O130 1.75, O125 1.76, F137 1.88, Cl158 2.06", "Cl158": "Al144 2.06"}, "bader_charges_e": {"Al144": 2.56, "Cl158": -0.81}, "gap_eV": {"r²SCAN+rVV10": 5.87, "HSE06-D3(BJ)": 6.73}, "band_edges_from_the_vacuum_eV": {"r²SCAN+rVV10": {"highest_filled": -9.49, "lowest_empty": -3.61}, "HSE06-D3(BJ)": {"highest_filled": -10.17, "lowest_empty": -3.43}}, "dipole_e_Å": 0.08}, {"state": "the leaving gas", "is": "a molecule of NbCl₄F", "lengths_Å": {"Nb155–F153": 1.87}, "bonded_neighbours_Å": {"F153": "Nb155 1.87", "Nb155": "F153 1.87, Cl156 2.27, Cl157 2.27, Cl160 2.27, Cl159 2.32"}, "bader_charges_e": {"F153": -0.61, "Nb155": 2.54}, "homo_lumo_gap_eV": {"r²SCAN+rVV10": 3.64, "HSE06-D3(BJ)": 4.54}}]}, "structures": {"about": "Positions in Å of the reacting groups and the atoms that hold them, with the vacuum along +z. The minima and saddles are r²SCAN+rVV10's. The slab is periodic in its plane, so two bonded atoms may be printed a cell apart.", "the path's start": "O125 6.86 0.42 14.76; O130 4.07 -0.03 14.78; F137 5.08 2.61 14.65; Al141 8.96 3.99 15.51; Al144 5.39 0.68 15.70; F149 9.84 -0.43 17.12; F153 5.13 1.92 16.90; Nb155 5.32 1.33 18.99; Cl156 5.63 -0.76 17.44; Cl157 4.98 3.44 19.68; Cl158 3.09 0.84 18.68; Cl159 7.55 1.63 18.50; Cl160 5.60 0.16 20.88", "the path's end": "O125 6.85 0.43 14.75; O130 4.08 -0.03 14.74; F137 5.06 2.58 14.74; Al141 8.99 3.58 15.82; Al144 5.33 0.91 15.51; F149 10.22 -0.25 17.06; F153 8.92 2.11 16.89; Nb155 9.21 0.96 18.66; Cl156 7.57 -0.47 17.88; Cl157 7.93 2.41 19.77; Cl158 5.00 1.47 17.48; Cl159 11.22 2.03 18.64; Cl160 9.81 -0.42 20.33"}, "run_times": ["search for a molecule's low forms with the learned potential OrbMol-v2, 2 runs (6 atoms): 14 to 24 s each on 8 vCPUs (AMD EPYC, Intel Xeon).", "search for the step's paths with the learned potential PET-MAD and D3(BJ), 2 runs (160 atoms): 7,628 to 8,970 s each on 16 vCPUs (AMD EPYC, Intel Xeon).", "r²SCAN+rVV10 relaxation, with the learned potential PET-MAD choosing the steps, 10 runs (154 to 160 atoms): 107 to 509 s each on 16 vCPUs (AMD EPYC, AMD EPYC 9755, Intel Xeon, Intel Xeon 6975P-C).", "r²SCAN+rVV10 single point, with a search for lower electronic states, 11 runs (154 to 160 atoms): 65 to 272 s each on 16 vCPUs (AMD EPYC, Intel Xeon, Intel Xeon 6975P-C).", "r²SCAN+rVV10 relaxation of a molecule in the DFT code, with the learned potential PET-MAD choosing the steps, 4 runs (6 atoms): 28 to 47 s each on 8 vCPUs (AMD EPYC, Intel Xeon).", "r²SCAN+rVV10 single point of a molecule in the DFT code, with a search for lower electronic states, 7 runs (6 atoms): 35 to 87 s each on 8 vCPUs (AMD EPYC, Intel Xeon).", "r²SCAN+rVV10 search for saddles and their ends in the DFT code, with the learned potential PET-MAD choosing the steps, 2 runs (160 atoms): 5,541 to 13,476 s each on 16 vCPUs (AMD EPYC, Intel Xeon).", "search for the lowest product with the learned potential PET-MAD and D3(BJ) (160 atoms): 387 s on 16 vCPUs (AMD EPYC).", "rev-vdW-DF2 single point of a molecule in the DFT code, with a search for lower electronic states, 5 runs (6 atoms): 18 to 49 s each on 8 vCPUs (AMD EPYC, Intel Xeon).", "RPBE single point of a molecule in the DFT code, with a search for lower electronic states, 5 runs (6 atoms): 19 to 26 s each on 8 vCPUs (AMD EPYC, Intel Xeon).", "HSE06-D3(BJ) single point of a molecule in the DFT code, with a search for lower electronic states, 3 runs (6 atoms): 21 to 27 s each on 8 vCPUs (AMD EPYC).", "ωB97M-V single point of a molecule in the DFT code, with a search for lower electronic states, 3 runs (6 atoms): 48 to 126 s each on 8 vCPUs (AMD EPYC, Intel Xeon).", "rev-vdW-DF2 single point, with a search for lower electronic states, 4 runs (154 to 160 atoms): 49 to 131 s each on 16 vCPUs (AMD EPYC, Intel Xeon).", "RPBE single point, with a search for lower electronic states, 4 runs (154 to 160 atoms): 32 to 48 s each on 16 vCPUs (AMD EPYC, Intel Xeon 6975P-C).", "HSE06-D3(BJ) single point, with a search for lower electronic states, 2 runs (154 atoms): 13 to 18 s each on one H200.", "ωB97M-V single point, with a search for lower electronic states, 2 runs (154 atoms): 26 to 31 s each on one H200.", "HSE06-D3(BJ) single point, with a search for lower electronic states, 2 runs (154 to 160 atoms): 15 to 20 s each on one H100.", "ωB97M-V single point, with a search for lower electronic states, 2 runs (154 to 160 atoms): 32 s each on one H100.", "r²SCAN+rVV10 force constants by finite differences in the DFT code, 6 runs (154 to 160 atoms): 423 to 1,414 s each on 16 vCPUs (Intel Xeon, Intel Xeon 6975P-C, Intel Xeon Platinum 8375C).", "r²SCAN+rVV10 force constants by finite differences in the DFT code, 3 runs (6 atoms): 137 to 239 s each on 8 vCPUs (AMD EPYC, Intel Xeon).", "rev-vdW-DF2 single points on 3 structures in the DFT code, with a search for lower electronic states (160 atoms): 314 s on 16 vCPUs (Intel Xeon 6975P-C).", "RPBE single points on 3 structures in the DFT code, with a search for lower electronic states (160 atoms): 165 s on 16 vCPUs (Intel Xeon 6975P-C).", "HSE06-D3(BJ) single points on 3 structures in the DFT code, with a search for lower electronic states (160 atoms): 44 s on one H100.", "ωB97M-V single points on 3 structures in the DFT code, with a search for lower electronic states (160 atoms): 87 s on one H100.", "search for low forms with the learned potential PET-MAD and D3(BJ) (154 atoms): 2,393 s on 16 vCPUs (AMD EPYC).", "r²SCAN+rVV10 relaxation of a molecule in the DFT code, with the learned potential OrbMol-v2 choosing the steps, 3 runs (6 atoms): 25 to 32 s each on 16 vCPUs (AMD EPYC).", "HSE06-D3(BJ) single point of a molecule in the DFT code, with a search for lower electronic states, 2 runs (6 atoms): 12 to 18 s each on one H200.", "ωB97M-V single point of a molecule in the DFT code, with a search for lower electronic states, 2 runs (6 atoms): 17 to 22 s each on one H200."]}